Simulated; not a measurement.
{"formula": "Rb2Li2NpTe4", "space_group": "C2/m", "property": "Bader charges", "method": {"name": "r²SCAN+rVV10, with Bader's analysis of the density", "program": "our DFT code", "known_error": "In our tests on over 100 crystals, our DFT code's and VASP's mean charges of an element differed by 0.01 e in the median, and by about 0.3 e at most, in perchlorates, where our DFT code's match a calculation with all the electrons."}, "notes": ["Sites are numbered by element in the order of the structure's list, and are given only where an element's atoms differ by 0.05 e or more.", "A Bader charge is not an oxidation state: in a salt it's usually smaller, and in an alloy it also counts how the atoms share the space.", "Our own script averages the atoms' charges, and gives any maximum of the density on a bond between two like atoms of a non-metal or metalloid to those atoms.", "The values leave out spin–orbit coupling.", "The remaining notes are on the crystal's structure and ground state.", "A partly filled 5f shell has several states in r²SCAN, and a calculation can end in one that is up to 0.1 eV per atom above the lowest, with another gap and another ranking of the magnetic orders.", "The ground state's moments on neptunium are the spins alone, without the orbital moments that spin–orbit coupling brings. The real moments on neptunium, and their order, may be quite different, or they may vanish.", "With moments on an open 5f shell, the gap in r²SCAN+rVV10 was typically one to two thirds of HSE06's in our tests, both without spin–orbit coupling, which may narrow them.", "With spin–orbit coupling a gap in r²SCAN+rVV10 is usually too narrow, so it needn't be nearer the real one than the gap without.", "r²SCAN+rVV10 can choose the wrong magnetic order, or give one to a crystal that really has none."], "structure": {"cell": {"a": 16.539, "b": 4.556, "c": 8.437, "beta": 109.84}, "sites": [["Rb", "4i", 0.1368, 0, 0.5648], ["Li", "4i", 0.3178, 0, 0.0123], ["Np", "2a", 0, 0, 0], ["Te", "4i", 0.1946, 0, 0.1765], ["Te", "4i", 0.4845, 0, 0.2359]], "relaxed_in": "r²SCAN+rVV10", "starting_structure": "a calculated one from the Alexandria database"}, "values": {"mean_charges_e": {"Rb": 0.79, "Li": 0.87, "Np": 1.73, "Te": -1.26}, "charges_of_unlike_sites_e": {"Te1": -1.36, "Te2": -1.16}, "mean_basin_volumes_Å3": {"Rb": 30.0, "Li": 3.9, "Np": 22.5, "Te": 52.1}}, "ground_state": {"method": "r²SCAN+rVV10", "program": "our DFT code", "energy_above_hull_meV_per_atom": 2, "magnetic_order": "antiferromagnetic"}, "run_times": {"this_property": ["Our DFT code, r²SCAN+rVV10 single point with Bader charges (18 atoms, 64 k-points, spin-polarised): 17 min on 16 vCPUs (Intel Xeon)."]}}